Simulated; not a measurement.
{"formula": "BaNiTeO6", "space_group": "P312", "property": "quasiparticle band gap", "method": {"name": "G₀W₀ from r²SCAN, without phonons or spin–orbit coupling, but for the values that name the coupling", "program": "dft", "known_error": "In our tests on nine compounds of Fe, Co, Ni, Ru or Pt without moments, whose gaps are under 3 eV, G₀W₀ from r²SCAN missed the measured gap by 0.25 eV on average, and was usually too wide."}, "notes": ["If the gap lies between d levels of Ni, it is among the least sure in GW, and can change by over 0.5 eV with the functional that GW starts from.", "For the gap with spin–orbit coupling, each band edge is moved as the coupling moves it in r²SCAN.", "Excitons absorb light below this gap: by some tens of meV in a covalent semiconductor, by up to several tenths of an eV in an oxide, and by 1 to 4 eV where molecular ions or separate groups, such as NO₂⁻ or VO₄³⁻, hold them.", "The DFT code gives the quasiparticle levels, and our own scripts extrapolate them in plane waves and k-points and interpolate them onto a denser mesh of k-points.", "Coordinates of k are in the reciprocal axes of the conventional cell."], "values": {"band_gap_eV": 2.83, "gap_type": "direct", "valence_top_at": "near k = (0.66, −0.33, 0.08)", "conduction_bottom_at": "near k = (0.66, −0.33, 0.08)", "least_direct_gap_eV": 2.83, "numerical_error_eV": 0.08, "quasiparticle_weight_at_valence_top": 0.69, "quasiparticle_weight_at_conduction_bottom": 0.7, "gap_between_the_same_states_in_r²SCAN_eV": 1.62, "gap_between_the_same_states_with_bare_exchange_eV": 13.0, "band_gap_with_spin_orbit_eV": 2.79, "least_direct_gap_with_spin_orbit_eV": 2.79}, "structure": {"cell": {"a": 5.041, "c": 5.86}, "sites": [["Ba", "1a", 0, 0, 0], ["Ni", "1d", "1/3", "2/3", 0.5], ["Te", "1f", "2/3", "1/3", 0.5], ["O", "6l", 0.0077, 0.3851, 0.6831]], "relaxed_in": "r²SCAN+U (U = 2.4 eV on Ni)", "starting_structure": "a calculated one from the Alexandria database"}, "ground_state": {"method": "r²SCAN+U", "program": "dft", "energy_above_hull_meV_per_atom": 14, "band_gap_eV": 1.89, "band_gap_with_spin_orbit_eV": 1.86, "magnetic_order": "none"}, "notes_on_the_results": {"notes": ["G₀W₀ starts from r²SCAN without the U, whose gap on this structure is 1.62 eV.", "On 64 k-points, with the screening and the empty bands cut off at 100 eV, G₀W₀'s gap is an unconverged 3.06 eV. Extrapolating the mesh, from 24 and 64 points, changes that by −0.01 eV. Extrapolating the basis, by runs with harder PAW files and cutoffs of up to 400 eV on a coarser mesh, and by a remainder that is fitted to higher cutoffs in small cells, changes it by −0.22 eV. An edge lies between the mesh's points, where the correction is interpolated. The numerical error is about ±0.08 eV, mostly from carrying the basis's effect from the coarser mesh to the edge states.", " That shortfall comes from our incomplete basis and not from GW, since with the DFT code's basis correction, which these runs lack, it gives 1.0 eV. From HSE06 it gives 1.4 eV without that correction and 1.9 with it."]}, "run_times": {"this_property": ["G₀W₀@r²SCAN quasiparticle energies with their ground state, 5 runs (9 atoms): from 11 s (3 k-points, 333 bands, 100 eV screening cutoff) to 75 s (3 k-points, 1,268 bands, 260 eV screening cutoff) on 4 vCPUs (Intel Xeon), summing to 3.6 min.", "G₀W₀@r²SCAN quasiparticle energies with their ground state (9 atoms, 3 k-points, 2,383 bands, 400 eV screening cutoff): 32 s on 16 vCPUs (AMD EPYC).", "r²SCAN+U single point with band energies, 2 runs (9 atoms, 448 k-points): 20 s (bands at 4 k-points) and 24 s (bands at 11 k-points) on 4 vCPUs (Intel Xeon).", "r²SCAN single point, 2 runs (9 atoms): 8 s (81 k-points) and 15 s (448 k-points) on 4 vCPUs (AMD EPYC).", "r²SCAN single point with band energies, 3 runs (9 atoms, 81 k-points): from 10 s (bands at 25 k-points) to 17 s (bands at 63 k-points) on 4 vCPUs (AMD EPYC), summing to 43 s.", "r²SCAN+SOC single point with band energies (9 atoms, 81 k-points, with a search for the band edges over many further k-points): 8 s on 16 vCPUs (AMD EPYC).", "r²SCAN single point with band energies (9 atoms, 81 k-points, bands at 4 k-points): 10 s on 4 vCPUs (Intel Xeon).", "Together these used 33 vCPU-minutes."]}}